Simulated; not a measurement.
{"material": "amorphous SiO₂/largely crystalline HfO₂ with an oxide layer of 50% Hg and 50% Sc", "family": "dipole layers between amorphous silica and largely crystalline hafnia", "design": {"dopant": "Sc", "codopant": "Hg", "share": 50}, "added_cations_1e14_per_cm2": {"Hg": 3.63, "Sc": 3.63}, "method": "Learned potentials made this structure. NEP89 quenched the two films, and PET-MAD relaxed them, and then, with every mass set to 25 u, melted the middle of the stack at 5000 K, held it at 3200 K for 4.5 ps, cooled it to 1400 K in 9 ps and then to 100 K, and relaxed it. r²SCAN at 500 eV (PAW, Γ point, dipole correction) then relaxed it for up to 12 steps, towards 0.12 eV/Å. Atoms tagged 0 stayed where the potentials put them, and those tagged 2 moved as one body. The undoped stacks' and crystalline oxides' values were calculated beforehand in the DFT code, with the same PAW files. A threshold shift is the vacuum step of a blank, which is the same stack with a layer of HfO₂, less this stack's.", "check_against_measurements": "This method missed its check: for six elements, differences between mean shifts were 0.32 V off, where 0.25 was allowed and predicting no change gives 0.44. That supports a large change's direction, and not its size. The other quantities are unchecked. No measured shift was compared for Hg. Measured with Sc alone, in other stacks: −0.05 V for a whole film of its oxide, with fixed charge taken out (Adachi et al., ECS Transactions 11(4), 157, 2007).", "limits": "There is no silicon channel, gate metal or fixed charge, and the layer was put at the interface by hand. The potentials have no explicit long-range electrostatics. PET-MAD's energies favour large dipoles more than r²SCAN's do, so it probably exaggerates differences between layers. The slab's free faces can set its gap. The melt's height is fixed by an assumed volume for each oxide, which the added thickness mostly repeats.", "note": "This is one small glass. Its step scatters from glass to glass by 0.6 to 1.2 V, depending on the layer, so only the mean of many is a prediction. A state's shares are as the DFT code divides it among the atoms, and another division would give other shares.", "zero_of_the_shifts": "The blank only adds HfO₂ to HfO₂, which should shift nothing, yet its vacuum step lies 0.26 ± 0.05 V from that of the stack with no layer, for an unknown cause. So the zero of these shifts is unsure by about that much, and those from the blank were mostly more negative than the measured ones.", "r2SCAN": {"vacuum_step_hafnia_less_silica_eV": -0.949, "slab_gap_eV": 1.656, "highest_filled_state_shares": {"O": 0.93, "Si": 0.0, "Hf": 0.05, "Sc": 0.0, "Hg": 0.02}, "lowest_empty_state_shares": {"O": 0.46, "Si": 0.01, "Hf": 0.03, "Sc": 0.01, "Hg": 0.48}, "threshold_shift_V": -0.842, "largest_force_left_eV_per_angstrom": 0.317, "dopants": {"Hg": {"effective_coordination_number": 3.18, "oxygen_bond_angstrom": 2.193, "share_of_its_oxygens_on_Si": 0.29, "share_of_its_oxygens_on_Hf": 0.64}, "Sc": {"effective_coordination_number": 4.14, "oxygen_bond_angstrom": 2.035, "share_of_its_oxygens_on_Si": 0.47, "share_of_its_oxygens_on_Hf": 0.47}}, "Si_O_Si_bridges": 44, "oxygens_on_one_Si": 9, "O_O_bonds": 0}, "structure_from_the_learned_potentials": {"cell_angstrom": [10.5, 10.5, 29.0], "elements": "O O Si O Si O Si O O O O Si O Si O O Si O O O O O O Si O O O O Si O O O Si Si Si O O Si O O Si O Si O O Si Si O O Si O Si Si O Si Si O O O O O O O O O O O Si O O Si Si Hf O O Hf O Hf Hf O O O O O O Hf O Hf O O O O O Hf Hf O Hf Hf O O Hf Hf O O Hf Hf Hf O O Hf O Hf O O O O O O Hf Hf O O O Hf O Hf O O O O O O O O O O O O Hf O O O Hf Hf Sc Hg Hg O O O O O Hg O Hg O Sc Sc O Sc O O", "tags": "111000110001001010101111110011110111101001001100010100001011100110110101222222112212222211212222122111211211212111222212121211211121111121121121111111111111111111", "positions_angstrom": [[7.165, 2.487, 10.368], [3.594, 5.84, 9.977], [0.631, 7.994, 11.39], [10.055, 2.446, 9.063], [4.059, 4.326, 6.113], [10.076, 6.903, 7.905], [4.672, 6.709, 10.814], [8.784, 0.624, 10.336], [9.13, 8.247, 6.027], [6.52, 6.773, 7.868], [8.006, 0.011, 5.959], [3.229, 9.286, 11.415], [5.602, 4.932, 6.048], [1.937, 6.441, 5.806], [1.076, 7.593, 9.868], [5.473, 0.71, 6.696], [7.09, 5.649, 12.021], [7.048, 4.171, 8.1], [7.686, 7.154, 12.254], [9.766, 10.467, 7.812], [8.556, 2.086, 12.544], [5.532, 7.752, 9.951], [3.318, 9.682, 9.848], [3.073, 0.778, 9.516], [5.007, 3.821, 9.648], [9.733, 8.681, 11.664], [3.003, 5.303, 5.267], [2.064, 6.485, 7.431], [7.599, 1.214, 11.466], [7.619, 4.57, 13.131], [1.572, 1.114, 9.989], [5.429, 5.885, 12.008], [3.913, 1.186, 6.54], [8.142, 8.558, 11.451], [6.65, 3.803, 9.655], [3.976, 10.31, 12.395], [0.867, 6.718, 12.34], [9.46, 9.825, 6.322], [7.276, 5.081, 10.507], [7.665, 1.368, 8.153], [1.809, 9.397, 6.063], [8.064, 8.062, 9.881], [6.841, 5.403, 7.045], [6.835, 9.361, 8.072], [7.395, 9.929, 11.86], [0.915, 2.617, 10.018], [6.793, 7.977, 8.927], [0.389, 10.054, 5.538], [3.007, 0.001, 5.83], [4.485, 1.386, 12.044], [3.948, 2.685, 5.821], [3.554, 4.384, 9.198], [1.074, 7.456, 8.266], [0.328, 6.162, 5.5], [9.141, 1.09, 8.828], [9.542, 6.713, 6.378], [9.794, 6.131, 18.247], [3.537, 4.511, 7.594], [4.18, 1.497, 10.432], [3.474, 2.343, 12.855], [2.155, 3.617, 9.506], [3.166, 1.264, 7.985], [1.465, 8.93, 7.626], [0.652, 3.074, 11.514], [3.729, 7.734, 11.709], [2.218, 7.992, 5.301], [6.064, 1.464, 12.287], [8.671, 3.317, 13.595], [8.254, 5.712, 6.265], [8.396, 10.138, 16.262], [6.946, 0.243, 7.202], [9.707, 9.197, 16.256], [9.802, 8.847, 23.295], [2.798, 2.349, 21.726], [8.047, 4.753, 23.722], [8.05, 0.939, 22.207], [9.796, 2.352, 21.724], [4.549, 0.939, 22.21], [4.532, 5.231, 18.343], [8.041, 1.206, 20.053], [2.798, 7.597, 21.71], [1.05, 9.991, 23.727], [8.212, 3.716, 19.46], [8.053, 9.996, 23.728], [9.8, 5.07, 21.907], [6.3, 8.848, 23.299], [6.298, 10.324, 21.918], [1.051, 6.185, 22.19], [9.805, 1.043, 18.091], [6.188, 4.05, 17.974], [4.546, 9.995, 23.733], [1.007, 8.97, 19.858], [9.805, 7.598, 21.707], [2.8, 3.603, 23.308], [6.299, 3.606, 23.303], [8.047, 2.31, 23.679], [2.9, 2.53, 19.562], [9.798, 3.604, 23.306], [9.801, 10.324, 21.911], [2.867, 3.909, 18.006], [6.201, 7.962, 19.6], [7.852, 5.32, 18.17], [4.551, 2.308, 23.683], [1.047, 3.673, 19.865], [2.634, 7.196, 16.39], [1.05, 0.938, 22.206], [9.863, 2.515, 19.534], [0.994, 6.405, 20.093], [1.049, 7.549, 23.666], [9.757, 7.647, 19.609], [1.05, 4.747, 23.723], [1.076, 5.011, 18.328], [4.408, 8.924, 19.84], [4.537, 6.427, 20.061], [6.3, 5.071, 21.902], [8.052, 7.555, 23.661], [6.295, 2.35, 21.723], [2.801, 5.068, 21.909], [2.754, 7.871, 19.679], [8.05, 6.188, 22.188], [4.2, 6.06, 16.33], [4.551, 4.752, 23.724], [8.028, 6.459, 20.064], [2.799, 8.846, 23.298], [1.055, 1.145, 20.022], [7.904, 10.442, 18.262], [1.045, 2.304, 23.68], [4.571, 3.76, 19.839], [9.887, 8.856, 17.884], [8.056, 8.958, 19.69], [6.302, 7.601, 21.709], [2.615, 8.226, 14.602], [2.698, 1.059, 18.036], [4.614, 1.314, 20.063], [2.698, 6.388, 18.321], [10.09, 4.115, 13.92], [4.553, 7.554, 23.661], [1.689, 9.162, 11.9], [6.313, 2.611, 19.554], [2.799, 10.322, 21.914], [2.654, 4.907, 13.78], [10.406, 3.422, 17.539], [4.55, 6.187, 22.188], [1.064, 10.315, 18.354], [9.833, 5.883, 15.3], [6.329, 2.745, 15.877], [4.481, 10.478, 17.933], [8.293, 5.316, 16.236], [2.444, 8.811, 17.68], [1.128, 1.789, 14.634], [9.839, 7.922, 15.319], [8.456, 2.589, 15.081], [1.946, 10.327, 14.406], [6.253, 6.576, 18.154], [4.346, 3.969, 14.799], [6.638, 1.492, 17.876], [10.126, 1.955, 16.111], [1.559, 3.227, 13.225], [1.148, 5.865, 16.263], [2.564, 6.743, 13.221], [0.462, 10.299, 16.209], [6.196, 9.351, 18.012]]}, "structure_after_r2SCAN": {"cell_angstrom": [10.5, 10.5, 29.0], "elements": "O O Si O Si O Si O O O O Si O Si O O Si O O O O O O Si O O O O Si O O O Si Si Si O O Si O O Si O Si O O Si Si O O Si O Si Si O Si Si O O O O O O O O O O O Si O O Si Si Hf O O Hf O Hf Hf O O O O O O Hf O Hf O O O O O Hf Hf O Hf Hf O O Hf Hf O O Hf Hf Hf O O Hf O Hf O O O O O O Hf Hf O O O Hf O Hf O O O O O O O O O O O O Hf O O O Hf Hf Sc Hg Hg O O O O O Hg O Hg O Sc Sc O Sc O O", "tags": "111000110001001010101111110011110111101001001100010100001011100110110101222222112212222211212222122111211211212111222212121211211121111121121121111111111111111111", "positions_angstrom": [[6.957, 2.334, 10.284], [3.504, 5.854, 9.962], [0.518, 7.966, 11.35], [10.055, 2.446, 9.063], [4.059, 4.326, 6.113], [10.076, 6.903, 7.905], [4.602, 6.734, 10.762], [8.748, 0.547, 10.289], [9.13, 8.247, 6.027], [6.52, 6.773, 7.868], [8.006, 0.011, 5.959], [3.131, 9.27, 11.43], [5.602, 4.932, 6.048], [1.937, 6.441, 5.806], [1.052, 7.676, 9.848], [5.473, 0.71, 6.696], [6.942, 5.55, 11.991], [7.048, 4.171, 8.1], [7.566, 7.045, 12.214], [9.766, 10.467, 7.812], [8.508, 2.02, 12.302], [5.514, 7.752, 9.938], [3.3, 9.71, 9.883], [3.034, 0.796, 9.529], [4.942, 3.819, 9.64], [9.633, 8.644, 11.734], [3.003, 5.303, 5.267], [2.064, 6.485, 7.431], [7.515, 1.09, 11.346], [7.322, 4.393, 13.101], [1.514, 1.092, 9.954], [5.297, 5.833, 11.941], [3.913, 1.186, 6.54], [8.064, 8.442, 11.436], [6.578, 3.727, 9.614], [3.847, 10.285, 12.454], [0.706, 6.602, 12.144], [9.46, 9.825, 6.322], [7.225, 4.95, 10.52], [7.665, 1.368, 8.153], [1.809, 9.397, 6.063], [8.073, 7.963, 9.868], [6.841, 5.403, 7.045], [6.835, 9.361, 8.072], [7.28, 9.83, 11.728], [0.893, 2.606, 10.03], [6.793, 7.977, 8.927], [0.389, 10.054, 5.538], [3.007, 0.001, 5.83], [4.471, 1.3, 12.131], [3.948, 2.685, 5.821], [3.498, 4.388, 9.185], [1.074, 7.456, 8.266], [0.328, 6.162, 5.5], [9.141, 1.09, 8.828], [9.542, 6.713, 6.378], [9.157, 5.41, 17.797], [3.537, 4.511, 7.594], [4.019, 1.556, 10.577], [3.623, 2.295, 13.135], [2.106, 3.623, 9.514], [3.166, 1.264, 7.985], [1.465, 8.93, 7.626], [0.677, 2.983, 11.565], [3.672, 7.736, 11.682], [2.218, 7.992, 5.301], [6.05, 1.344, 12.311], [8.319, 3.09, 13.473], [8.254, 5.712, 6.265], [7.79, 9.501, 15.953], [6.946, 0.243, 7.202], [9.086, 8.548, 15.948], [9.196, 7.978, 23.024], [2.192, 1.48, 21.455], [7.441, 3.884, 23.451], [7.444, 0.07, 21.936], [9.19, 1.483, 21.452], [3.943, 0.07, 21.939], [3.933, 4.339, 18.209], [7.429, 0.33, 19.774], [2.192, 6.728, 21.439], [0.444, 9.122, 23.456], [7.569, 2.836, 19.187], [7.447, 9.127, 23.456], [9.194, 4.201, 21.636], [5.694, 7.979, 23.028], [5.692, 9.455, 21.646], [0.445, 5.316, 21.919], [9.237, 0.287, 17.824], [5.517, 3.124, 17.666], [3.94, 9.126, 23.461], [0.38, 8.125, 19.565], [9.199, 6.729, 21.436], [2.194, 2.734, 23.037], [5.693, 2.737, 23.032], [7.442, 1.441, 23.408], [2.275, 1.638, 19.312], [9.192, 2.735, 23.034], [9.195, 9.455, 21.64], [2.255, 3.059, 17.8], [5.58, 7.128, 19.36], [7.246, 4.47, 17.994], [3.945, 1.439, 23.412], [0.431, 2.83, 19.612], [2.145, 6.287, 16.057], [0.444, 0.069, 21.934], [9.259, 1.693, 19.311], [0.383, 5.551, 19.741], [0.444, 6.68, 23.394], [9.15, 6.853, 19.323], [0.444, 3.878, 23.452], [0.519, 4.197, 18.096], [3.788, 8.084, 19.496], [3.909, 5.598, 19.837], [5.694, 4.202, 21.631], [7.446, 6.686, 23.39], [5.689, 1.481, 21.452], [2.196, 4.199, 21.638], [2.148, 7.024, 19.395], [7.444, 5.319, 21.917], [3.803, 5.022, 16.103], [3.945, 3.883, 23.452], [7.5, 5.589, 19.786], [2.193, 7.977, 23.026], [0.482, 0.3, 19.732], [7.342, 9.597, 18.02], [0.439, 1.436, 23.409], [3.986, 2.894, 19.64], [9.212, 8.164, 17.586], [7.457, 8.092, 19.432], [5.696, 6.732, 21.438], [2.288, 7.668, 14.524], [2.096, 0.206, 17.725], [4.004, 0.433, 19.752], [2.233, 5.556, 17.995], [9.698, 3.808, 13.977], [3.947, 6.685, 23.39], [1.592, 9.11, 11.916], [5.676, 1.683, 19.332], [2.194, 9.453, 21.643], [2.186, 4.776, 13.858], [9.762, 2.717, 17.287], [3.944, 5.318, 21.917], [0.467, 9.484, 18.072], [9.178, 5.292, 15.529], [6.296, 2.003, 15.894], [3.888, 9.601, 17.588], [7.508, 4.45, 16.041], [1.754, 7.897, 17.354], [0.793, 1.367, 14.61], [9.177, 7.235, 15.07], [8.042, 2.046, 14.747], [1.64, 9.837, 14.431], [5.629, 5.676, 17.986], [4.077, 3.616, 14.648], [6.028, 0.616, 17.618], [9.663, 1.255, 15.892], [1.066, 3.09, 13.442], [0.614, 5.088, 16.096], [2.408, 6.452, 12.944], [-0.13, 9.607, 15.891], [5.639, 8.486, 17.732]]}, "run_times": ["melt and quench of 2 cells with the learned potential PET-MAD, 64 runs (162 atoms): 2,800 to 8,957 s each on 4 vCPUs (AMD EPYC, Intel Xeon).", "r²SCAN relaxation, 122 runs (162 atoms): 133 to 1,452 s each on 16 vCPUs (AMD EPYC, Intel Xeon).", "HSE06 single point, 2 runs (162 atoms): 422 to 810 s each on 16 vCPUs (AMD EPYC, Intel Xeon)."]}